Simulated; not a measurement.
{"formula": "ZrO2", "space_group": "Pbca", "property": "Seebeck coefficient against doping and temperature", "of": {"carriers": "electrons"}, "method": {"name": "Boltzmann equation at a constant relaxation time, on HSE06's bands with spin–orbit coupling, as our own script fitted them to its levels and r²SCAN's", "program": "The DFT code and BoltzTraP2 26.3.1", "known_error": "In our only tests with gaps over 1 eV in r²SCAN, on three oxides and TiCoSb, whose gaps reach 2.2 eV, it fell short of all 14 measured coefficients, typically by a third. Our checks add no k-points between the lines that a note describes, so a value can occasionally be off by several times what they show, above all where many bands cross near an edge, as in a supercell."}, "notes": ["Each mass is that of one parabolic band with as many electrons and the same conductivity or Seebeck coefficient.", "The values without an axis are for grains of all orientations side by side.", "While one sign of carrier conducts, the coefficient depends on how the relaxation time changes with energy, and not on its length. The second set of values has scattering in proportion to the density of states, which in doped crystals missed measurements by more, nearly always falling short, and sometimes had the wrong sign.", "Doping only moves the Fermi level in the static crystal's bands, which is crude at 10²¹ per cm³. Phonon drag and polarons are left out, and whether the crystal can be so doped or so heated isn't calculated.", "The remaining notes are on the crystal's structure and ground state.", "The gap in r²SCAN is typically 20 to 30% too narrow, by our tests."], "caution": "Some of these results are doubtful; see the notes after them.", "values": {"net_doping_per_cm3": [1e+18, 1e+19, 1e+20, 1e+21], "seebeck_coefficient_microvolt_per_K": {"300 K": [-649, -451, -255, -85], "600 K": [-727, -529, -332, -146], "900 K": [-771, -573, -375, -182]}, "seebeck_coefficient_with_scattering_by_density_of_states_microvolt_per_K": {"300 K": [-624, -426, -231, -55], "600 K": [-692, -493, -296, -108], "900 K": [-732, -534, -336, -144]}, "seebeck_coefficient_by_axis_microvolt_per_K": {"a": {"300 K": [-641, -443, -246, -78], "600 K": [-715, -517, -319, -133], "900 K": [-757, -559, -361, -168]}, "b": {"300 K": [-651, -453, -257, -86], "600 K": [-730, -532, -335, -149], "900 K": [-774, -576, -378, -186]}, "c": {"300 K": [-677, -479, -282, -103], "600 K": [-757, -559, -361, -170], "900 K": [-797, -598, -400, -203]}}, "conductivity_over_relaxation_time_1e18_per_ohm_m_s": {"300 K": [0.02, 0.2, 2.0, 19], "600 K": [0.019, 0.19, 1.9, 18], "900 K": [0.017, 0.17, 1.7, 16]}, "conductivity_over_relaxation_time_by_axis_1e18_per_ohm_m_s": {"a": {"300 K": [0.028, 0.28, 2.8, 23], "600 K": [0.024, 0.24, 2.4, 21], "900 K": [0.021, 0.21, 2.0, 18]}, "b": {"300 K": [0.026, 0.26, 2.6, 24], "600 K": [0.024, 0.24, 2.4, 23], "900 K": [0.023, 0.23, 2.2, 21]}, "c": {"300 K": [0.0065, 0.065, 0.67, 8.0], "600 K": [0.0076, 0.076, 0.77, 8.3], "900 K": [0.008, 0.08, 0.8, 8.2]}}, "fermi_level_above_the_conduction_band_bottom_eV": {"300 K": [-0.14, -0.08, -0.01, 0.1], "600 K": [-0.32, -0.2, -0.08, 0.08], "900 K": [-0.53, -0.35, -0.17, 0.04]}, "conductivity_mass_in_electron_masses": {"300 K": [1.4, 1.4, 1.4, 1.5], "600 K": [1.5, 1.5, 1.5, 1.6], "900 K": [1.7, 1.7, 1.7, 1.8]}, "seebeck_mass_in_electron_masses": {"300 K": [3.3, 3.3, 3.3, 3.0], "600 K": [3.1, 3.1, 3.0, 2.9], "900 K": [2.9, 2.9, 2.8, 2.7]}, "highest_power_factor_over_relaxation_time_1e10_W_per_m_K2_s": {"300 K": 16, "600 K": 38, "900 K": 53}, "doping_at_that_power_factor_per_cm3": {"300 K": 3e+20, "600 K": 9e+20, "900 K": 1e+21}, "seebeck_coefficient_at_that_power_factor_microvolt_per_K": {"300 K": -158, "600 K": -154, "900 K": -182}, "gap_of_these_bands_eV": 5.38}, "structure": {"cell": {"a": 5.099, "b": 10.092, "c": 5.27}, "sites": [["Zr", "8c", 0.247, 0.1156, 0.0342], ["O", "8c", 0.0021, 0.0222, 0.7388], ["O", "8c", 0.1277, 0.7104, 0.3742]], "relaxed_in": "r²SCAN", "starting_structure": "a calculated one from the Materials Project"}, "ground_state": {"method": "r²SCAN", "program": "dft", "energy_above_hull_meV_per_atom": 13, "magnetic_order": "none"}, "notes_on_the_results": {"notes": ["The bands are r²SCAN's, corrected by a fit to HSE06's own levels at 38 k-points. Near the edges the fit misses a point that is left out of it by about 3 meV, on average.", "The bands have a gap of 5.38 eV, against a gap of 4.28 eV in r²SCAN with spin–orbit coupling.", "Within 0.3 eV of their bottom, the conduction bands have minima at a point near k = (0.38, 0, 0.17) (2 valleys), at Γ (one valley, 0.14 eV higher) and at a point near k = (0.36, 0, 0.5) (2 valleys, 0.29 eV higher). Here k is in the reciprocal axes of the conventional cell. Valleys with a barrier of under 15 meV between them count as one. Where two bands cross, the interpolation can make the crossing look like a valley.", "The sums count the calculated bands' states within 1.2 eV of the band edges, with BoltzTraP2's limit on the Fermi function's argument (fd._FD_XMAX) set to 60. For the second set, our script finds the mean squared velocity at each energy in bins of 0.005 meV, on up to eight randomly shifted k-meshes.", "BoltzTraP2 interpolated the bands from 617 k-points that symmetry leaves distinct, and misses further points near the edges by about 2 meV. The crystal's lattice planes lie up to 10.1 Å apart, so each k-point near a band edge was put on a line of 12 across the zone, at right angles to those planes. As a check, the sums were repeated with lines of half as many, and with a Fourier series that is smoother from one line to the next, each time with other random shifts. That changes the given tables of Seebeck coefficients and conductivities by 3% or less, with a coefficient's size taken as at least 86 μV/K and at most 500.", "The highest power factor is sought among the dopings of 10¹⁷ to 10²¹ per cm³ that give the coefficient the carriers' own sign, and leave the Fermi level within 0.5 eV of the gap. At 900 K it is still rising at one of those limits.", "The remaining notes are on the crystal's structure and ground state.", "The crystal lies 13 meV per atom above another structure of this formula, a measured one (COD 2300296) in space group P2_1/c."]}, "run_times": {"this_property": ["r²SCAN+SOC single point with band energies, 14 runs (24 atoms, 48 k-points): from 14 s (bands at 8 k-points) to 9.2 min (bands at 67 k-points) on 16 vCPUs, summing to 18 min.", "Gaussian-process model of a hybrid's correction to the bands, 3 runs: 2 to 3 s each on 4 vCPUs (AMD EPYC), summing to 7 s.", "HSE06+SOC single point with band energies, 4 runs (24 atoms, 18 k-points, light settings): from 86 s (bands at 6 k-points) to 99 s (bands at 9 k-points) on 32 vCPUs (AMD EPYC), summing to 6.1 min.", "BoltzTraP2, band interpolation and Boltzmann transport, 3 runs (24 atoms, 24 bands): from 53 s to 75 s (both of those: 617 irreducible k-points) on 4 vCPUs (AMD EPYC), summing to 3.2 min.", "BoltzTraP2, band interpolation and search for valleys (24 atoms, 24 bands, 285 irreducible k-points): 14 s on 4 vCPUs (AMD EPYC).", "Together these used 8.2 vCPU-hours."]}}